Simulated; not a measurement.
{"formula": "FrRb2HgF6", "space_group": "P2_1/c", "property": "electric field gradients and quadrupole couplings", "method": {"name": "r²SCAN", "program": "dft", "known_error": "These runs use the DFT code's usual PAW data, as the ground state did."}, "notes": ["The gradients are for atoms at rest. Vzz is the tensor's principal value of largest size. A coupling is the size of eQVzz/h, for the isotope's tabulated quadrupole moment Q (Stone, IAEA, INDC(NDS)-0833, 2021). A site's number counts its element's sites in the structure's order.", "Spin–orbit coupling is left out, which can move the gradients at and beside Hg. In our tests it moved some heavy elements' by next to nothing, and Bi's in Bi₂Se₃ by over half.", "We haven't compared a gradient at Fr and Hg with measurement, so the known error doesn't cover it.", "The gradients are those of the magnetic state, whose order, uneven filling of the orbitals or slight distortion can give a site a gradient or an asymmetry that the structure's symmetry forbids. Where it makes a site's atoms differ, the largest is given. An NQR line leaves out the hyperfine field of that order, which would split it.", "The remaining notes are on the crystal's structure and ground state.", "Nearly all the compounds of Fr from which the hull is built are copies of like elements' compounds, so a missing competing phase is likelier than usual.", "r²SCAN can choose the wrong magnetic order, or give one to a crystal that really has none."], "caution": "The crystal's structure or ground state is in some doubt; see the notes after the results.", "values": {"sites": {"Fr": {"Vzz_1e21_V_per_m2": -18.0, "asymmetry": 0.7}, "Rb": {"Vzz_1e21_V_per_m2": 5.06, "asymmetry": 0.53, "isotope": "87Rb", "quadrupole_coupling_size_MHz": 16.3, "highest_NQR_line_MHz": 8.54}, "Hg": {"Vzz_1e21_V_per_m2": -19.1, "asymmetry": 0.11, "Vzz_axis": "at 85° to its shortest bond (to F)", "isotope": "201Hg", "quadrupole_coupling_size_MHz": 179, "highest_NQR_line_MHz": 89.5}, "F1": {"Vzz_1e21_V_per_m2": 16.6, "asymmetry": 0.04}, "F2": {"Vzz_1e21_V_per_m2": 4.47, "asymmetry": 0.11}, "F3": {"Vzz_1e21_V_per_m2": 16.8, "asymmetry": 0.01}}}, "structure": {"cell": {"a": 6.68, "b": 7.166, "c": 11.161, "beta": 123.85}, "sites": [["Fr", "2a", 0, 0, 0], ["Rb", "4e", 0.2122, 0.0387, 0.7333], ["Hg", "2d", 0.5, 0, 0.5], ["F", "4e", 0.2179, 0.1603, 0.4778], ["F", "4e", 0.2102, 0.7427, 0.8835], ["F", "4e", 0.4297, 0.1038, 0.3039]], "relaxed_in": "r²SCAN", "starting_structure": "a guess, made by putting other elements into another crystal's structure, with its cell estimated from like compounds, by learned potentials and a fit to DFT's volumes"}, "ground_state": {"method": "r²SCAN", "program": "dft", "energy_above_hull_meV_per_atom": 24, "magnetic_order": "antiferromagnetic"}, "notes_on_the_results": {"notes": ["Among the atoms of Hg, Vzz lies along 2 different directions.", "The remaining notes are on the crystal's structure and ground state.", "The ground state's band edges weren't searched for again with spin–orbit coupling, so its gap with that may be too wide.", "In r²SCAN, a gap as narrow as this crystal's is often half the real one, or less."]}, "run_times": {"this_property": ["r²SCAN single point with electric field gradients (40 atoms, 48 k-points, spin-polarised): 71 s on 16 vCPUs (Intel Xeon)."]}}